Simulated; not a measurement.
{"formula": "Li2GeO3", "space_group": "Cmc2_1", "property": "the electronic and static permittivities, Born charges and optical vibrations at Γ", "method": {"name": "a repeat of the dielectric response, starting from the crystal as relaxed in r²SCAN", "program": "VASP 6.6.1", "run_in": "r²SCAN", "the_first_calculation_was_run_in": "r²SCAN", "as_run": ["VASP calculated the response to a field from finite fields, and the vibrations at Γ from displacements in r²SCAN, for the crystal as our DFT code relaxed it."], "by_quantity": ["birefringence: r²SCAN, of the electrons alone, at long wavelengths; in size", "refractive index: r²SCAN, of the electrons alone, at long wavelengths"], "the_first_calculation_in_general": "Perturbation theory gives the electronic permittivity and, except in most magnets, the Born charges. Where it can't take the ground state's functional, another stands in. Harmonic vibrations give the ions' part. Against measurements, r²SCAN's electronic permittivity was typically 5% off (HSE06's 2%), at worst 31% high or 66% low, and the top frequency 3%. Across 120 crystals, r²SCAN's static permittivity was typically 4% off below 20, and 21% above. Our DFT code gives the electrons' response and force constants. A repeat uses VASP. Our own scripts take slopes where runs give only forces or Berry phases, impose symmetry and sum rules, find the modes, and apply Gonze and Lee's formulas.", "caveats": ["VASP's response to a field is on a fixed k-mesh, and unlike our DFT code's has no test of its own error."]}, "notes": ["VASP calculated the response to a field from finite fields, and the vibrations at Γ from displacements in r²SCAN, for the crystal as our DFT code relaxed it.", "VASP's response to a field is on a fixed k-mesh, and unlike our DFT code's has no test of its own error. We set its finite fields up to 2.5 times as strong as those from which VASP warns of tunnelling."], "values": {"electronic_permittivity": 2.86, "static_permittivity": 6.3, "refractive_index": 1.69, "birefringence": 0.035, "lowest_optical_vibration_at_Γ_in_cm⁻¹": 153, "highest_vibration_at_Γ_without_the_longitudinal_shift_in_cm⁻¹": 830, "highest_vibration_at_Γ_with_the_longitudinal_shift_in_cm⁻¹": 922}, "structure": {"cell": {"a": 9.583, "b": 5.449, "c": 4.852}, "sites": [["Li", "8b", 0.1755, 0.158, 0], ["Ge", "4a", 0, 0.3209, 0.4912], ["O", "4a", 0, 0.3654, 0.862], ["O", "8b", 0.1532, 0.1814, 0.3973]], "relaxed_in": "r²SCAN", "starting_structure": "a measured one from the Crystallography Open Database"}, "notes_on_the_results": {"notes": ["Electronic permittivity ε∞, with the ions held: 2.82 along a, 2.82 along b and 2.94 along c, with a mean of 2.86. Well below the gap and above the vibrations, the mean gives a refractive index of 1.690, and the birefringence is 0.035.", "Born charges in e, as means over directions: Li +1.03, Ge +3.05 (principal values +2.78, +3.02 and +3.36), O1 −1.84 (principal values −2.75, −1.58 and −1.19), O2 −1.64 (principal values −2.02, −1.47 and −1.43). For a shift and a field along c they are +1.01, +3.36, −2.40 and −1.49.", "Static permittivity, with the ions free and the cell held: 5.69 along a, 6.00 along b and 7.14 along c, with a mean of 6.28. Of the 3.42 that the ions add to the mean, 0.47 comes from the vibration at 350 cm⁻¹ (kinetic energy 72% Li, 16% O and 12% Ge), 0.40 from that at 454 cm⁻¹ (73% Li and 26% O) and 0.38 from that at 376 cm⁻¹ (57% Li and 42% O). The lowest vibration that adds 0.1 or more is at 249 cm⁻¹ (85% O and 14% Li), and adds 0.11. The polar vibrations' mean frequency, weighted by what each adds and taken over inverse squares, is 408 cm⁻¹.", "Optical vibrations at Γ, without the longitudinal shift, run from 153 to 830 cm⁻¹, and number 33. The lowest one's kinetic energy is 61% Ge and 32% O, and the highest one's 79% O and 21% Ge. With the field that a long polar wave brings, the highest frequency in any direction is 922 cm⁻¹, and that vibration's kinetic energy is 75% O and 19% Ge."]}, "run_times": {"this_calculation": ["VASP, r²SCAN finite-field permittivity and Born charges with their ground state (12 atoms, 4×4×4 k-mesh): 26 min on 16 vCPUs (AMD EPYC).", "VASP, r²SCAN forces in one displaced cell for Γ phonons, 20 runs (12 atoms, 96 k-points): 62 s to 2.6 min each on 16 vCPUs, summing to 41 min.", "Together these used 18 vCPU-hours."]}}